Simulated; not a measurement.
{"formula": "CuPt2RhO6", "space_group": "Cmmm", "property": "band gap", "method": {"name": "HSE06, without phonons or spin–orbit coupling", "program": "dft", "known_error": "In our tests HSE06 and r²SCAN disagreed on which magnets are half-metals, as on Co₂MnSi and Co₂FeSi, and we have no test of one spin's gap against measurement."}, "notes": ["HSE06 exaggerates a metal's splitting of the spins, and can make a half-metal of one that really has no such gap, or no moments.", "The calculation keeps the crystal's symmetry, so it could miss a gap that needs orbitals or charges to order, or atoms to pair.", "Spin–orbit coupling, which is left out, can open a gap in a partly filled 4d or 5d shell.", "An atomic sphere holds only a third to three quarters of a 4d or 5d ion's spin.", "The remaining notes are on the crystal's structure and ground state.", "r²SCAN binds monovalent Cu in oxides too weakly against divalent Cu and the metal, by about 0.1 eV for each Cu atom in our test against measurement. So it makes Cu₂O unstable against CuO and Cu, though the real one is stable.", "Without a U, r²SCAN can turn an insulating oxide or halide with moments into a metal.", "The magnetic orders were compared without spin–orbit coupling, which is strong on Rh, and can change which is lowest.", "r²SCAN can give a metal moments that are too large, or that the real one lacks, and can choose the wrong order."], "caution": "Some of these results are doubtful; see the notes after them.", "values": {"band_gap_eV": 0.0, "gap_of_one_spin_eV": 1.35, "sizes_of_the_largest_moments_within_atomic_spheres_μB": {"Rh": 0.75, "Cu": 0.74, "O": 0.12}}, "structure": {"cell": {"a": 7.119, "b": 10.036, "c": 3.106}, "sites": [["Cu", "2a", 0, 0, 0], ["Pt", "4f", 0.25, 0.25, 0.5], ["Rh", "2b", 0.5, 0, 0], ["O", "4j", 0, 0.1443, 0.5], ["O", "8p", 0.2002, 0.3701, 0]], "relaxed_in": "r²SCAN", "starting_structure": "a calculated one from the Open Quantum Materials Database"}, "ground_state": {"method": "r²SCAN", "program": "dft", "energy_above_hull_meV_per_atom": 81, "band_gap_eV": 0.0, "band_gap_with_spin_orbit_eV": 0.0, "magnetic_order": "ferromagnetic"}, "notes_on_the_results": {"notes": ["It is a half-metal in HSE06: the majority spin has a gap of 1.35 eV, with the Fermi level about 0.7 eV above the gap's lower edge.", "HSE06's state is the lower of two that were found with the d or f orbitals filled differently, by 1 meV per atom.", "In r²SCAN it isn't a half-metal.", "HSE06's run for the gap ends with other moments than the ground state's: the net moment per formula unit goes from 1.62 to 2.00 μB."]}, "run_times": {"this_property": ["HSE06 single point with band energies, 2 runs (10 atoms, 150 k-points, bands at 7 k-points, spin-polarised): 42 to 51 s each on 16 vCPUs (AMD EPYC).", "PBEsol+U single point, 4 runs (10 atoms, 45 k-points, spin-polarised): 6 to 8 s each on 4 vCPUs (AMD EPYC), summing to 27 s.", "PBEsol+U search for the lowest filling of the orbitals (10 atoms, 45 k-points, spin-polarised, light settings): 16 s on 4 vCPUs (AMD EPYC).", "PBEsol+U single point, 2 runs (10 atoms, 45 k-points, spin-polarised): 10 to 13 s each on 4 vCPUs (AMD EPYC).", "Together these used 29 vCPU-minutes."]}}